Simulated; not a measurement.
{"step": "Hf(NH2)I* → Hf(NH)I* + H*", "face": "HfN(100)", "about": "Part of a network of reactions for the thermal atomic layer deposition of HfN on itself. The slab was cut from the crystal at rev-vdW-DF2's lattice (a = 4.529 Å), and is 6.9 Å thick, with its lowest 50% of atoms held and Hf and N outermost. In rev-vdW-DF2 it had the lowest surface energy of 6 endings with the film's own formula, of 6 low-index faces that aren't polar, each in its smallest cell. In rev-vdW-DF2's tests of this slab with Cl, CO and an adatom, a finer k-mesh than the energies' moved an energy of adsorption by up to 0.02 eV (1.1%), a wider cell (where the site was the same) by 0.01 eV (0.6%), and more held layers by 0.07 eV (3.0%), where the percentages are of those energies' mean size. Its low work function can bring the program's warning of density in the vacuum, but 7.5 Å more vacuum moved the energies of NH₃, NH₂ and Br by at most 0.001 eV (0.1% of their binding). Vibrations are taken on a rigid slab, so by the reduced mass the stretch of a bond to one of its N, other than H's, can be a quarter or more too low.", "method": "Plane-wave PAW DFT in our DFT code. rev-vdW-DF2 made the structures and vibrations, from starts that learned potentials proposed, and r²SCAN+rVV10, optB88-vdW and RPBE are single points on those structures. optB88-vdW is close kin to rev-vdW-DF2, so their agreement shows little, and RPBE has no dispersion, so it binds large fragments too weakly. A star marks what is adsorbed. Each fragment is alone in its cell on a clean face, where a film that grows is crowded and rough. Energies are electronic, with no zero-point energy unless they say so. The slab is Hf40N40, with its lowest 40 atoms held, in a cell of 1.03 nm² by 22.5 Å, with a dipole correction. Its k-mesh is 2×2 shifted for structures and 3×3 for energies, which are extrapolated from a Gaussian smearing of 0.2 eV. Each energy had a search for lower electronic states. rev-vdW-DF2's also tested for a magnet, and the other methods have spin only where it found one. Wavenumbers are with the slab held still, so by the reduced mass the stretch of a bond to one of its atoms is too low, by up to about half where that atom is much the lighter. Reactants and products are each at their lowest found, and apart, from runs that aren't among those timed here. Atoms count as bonded within 1.22 times the sum of their covalent radii plus 0.1 Å, and hollows of different stacking aren't told apart.", "search": "The learned potential PET-MAD began 18 scans and 40 guesses with the bonds half made, and refined the lowest, which it also tried at 24 other places. Another learned potential climbed from 32 copies of the lowest tops. DFT tried 1 of the lowest paths, and a lower one may exist. Moves between sites and conformers are taken to be faster than the step. One calculator jumped between all these structures, which is the likely cause of any warning on its trajectory's energy.", "known_errors": ["Against 15 barriers of small molecules on Ru, Rh, Ir and NiAl, derived from measurements (three are those of functionals that match molecular beams, one of them RPBE), the mean absolute error was 0.41 eV (46% of the mean size) in rev-vdW-DF2, 0.50 (55%) in r²SCAN+rVV10, 0.35 (39%) in optB88-vdW and 0.16 (18%) in RPBE. On average rev-vdW-DF2 put the 7 from the gas 0.56 eV (77%) too low, the 5 splittings on the surface 0.29 eV (31%) too low and the 3 recombinations 0.28 eV (22%) too high. In rev-vdW-DF2, 29 differences between them of over 0.2 eV (0.87 on average) were 58% off, and 86% had the right sign. So rev-vdW-DF2 missed our pass mark (0.2 eV and 25%, with differences under 50% off and 85% right in sign). RPBE met it. Trends between faces are barely tested. No measured case had a halogen, a precursor or a large ligand, or was on Mo or a silicide.", "In all 26 whole reactions that were checked against tabulated enthalpies (of metal halides, carbonyls and RuO₄), all four methods put the way from the gaseous precursor to the film too far uphill, by a mean 1.6 to 1.9 eV a molecule (47% to 57% of the mean size). Their spread doesn't show this error, and how it's shared among the steps is unknown.", "A random 162 steps were searched again on PET-MAD alone, about three times as hard and from another seed. In rev-vdW-DF2 its top was over 0.1 eV lower (about 14% of a typical barrier) in 24, and that much higher in 11. Only 10 of the lower ones were converged saddles that lead to the products, and those were at most 0.5 eV lower.", "As a test of the program alone, VASP made r²SCAN+rVV10 single points on the same structures for 1099 steps of smaller fragments without spin. Its barriers differed from our DFT code's by a mean 0.004 eV (0.6% of their mean size), and by at most 0.03."], "outcome": "The top is a saddle that was converged on DFT's forces, with a negative curvature along its mode. DFT relaxations from its two sides gave the structures before and after it. Those could stop at 0.05 eV/Å, so either may be a shelf and no true minimum.", "top_above_the_reactants_eV": {"rev-vdW-DF2": 0.78, "r²SCAN+rVV10": 0.8, "optB88-vdW": 0.81, "RPBE": 0.81, "range": "0.03 eV, 4% of their mean size (0.03 eV without RPBE)"}, "reaction_energy_eV": {"rev-vdW-DF2": -0.31, "r²SCAN+rVV10": -0.55, "optB88-vdW": -0.46, "RPBE": -0.44, "range": "0.24 eV, 55% of their mean size (0.24 eV without RPBE)", "signs": "agree"}, "rates": {"about": "By transition-state theory, at kT/h over the highest in free energy of the top and the two sides, with no tunnelling, diffusion or count of equivalent paths. Where two fragments meet, a constant is per site, and is to be multiplied by both coverages. The adsorbate's atoms vibrate harmonically on a rigid slab, with imaginary modes and those under 50 cm⁻¹ raised to that, which understates the entropy of what is loosely bound.", "°C": [200, 300, 400], "forward": {"rev-vdW-DF2_zero_point_change_to_the_top_eV": -0.16, "rev-vdW-DF2_prefactor_over_the_top_at_300_°C_per_s": "6.0e+12", "log10_rate_constant_per_s": {"rev-vdW-DF2": [6.2, 7.3, 8.2], "r²SCAN+rVV10": [5.9, 7.1, 8.0], "optB88-vdW": [5.8, 7.1, 8.0], "RPBE": [5.8, 7.0, 7.9], "range": [0.4, 0.3, 0.3], "range_without_RPBE": [0.4, 0.2, 0.2]}}, "backward": {"rev-vdW-DF2_zero_point_change_to_the_top_eV": 0.01, "rev-vdW-DF2_prefactor_over_the_top_at_300_°C_per_s": "5.0e+12", "log10_rate_constant_per_s": {"rev-vdW-DF2": [1.0, 3.0, 4.4], "r²SCAN+rVV10": [-1.8, 0.7, 2.5], "optB88-vdW": [-0.9, 1.5, 3.1], "RPBE": [-0.8, 1.5, 3.2], "range": [2.8, 2.3, 1.9], "range_without_RPBE": [2.8, 2.3, 1.9]}}}, "in_rev-vdW-DF2": {"apart": {"Hf(NH2)I*": "Hf to 4 Hf and 1 N; I to 1 Hf; N to 1 Hf", "Hf(NH)I*": "Hf to 4 Hf and 1 N; I to 1 Hf; N to 1 Hf", "H*": "H to 1 Hf"}, "along_the_path": {"before": {"eV_against_the_top_on_the_structures_mesh": -0.77, "parting_N3–H4_Å": 1.03, "bonded": "Hf to 4 Hf and 1 N; I to 1 Hf; N to 1 Hf"}, "top": {"eV_against_the_top_on_the_structures_mesh": 0.0, "parting_N3–H4_Å": 1.4, "bonded": "Hf to 4 Hf and 1 N; I to 1 Hf; N to 1 Hf"}, "after": {"eV_against_the_top_on_the_structures_mesh": -1.68, "parting_N3–H4_Å": 2.92, "bonded": "Hf to 4 Hf and 1 N; I to 1 Hf; N to 1 Hf; H to 1 Hf"}}, "at_the_top": {"bonds_to_the_slab_Å": {"Hf1–N(s)": [2.1], "Hf1–Hf(s)": [3.13, 3.14, 3.17, 3.19], "I2–Hf(s)": [3.11], "N3–Hf(s)": [2.28]}, "own_bonds_Å": {"Hf1–I2": 2.84, "Hf1–N3": 2.0, "Hf1–H4": 1.95, "N3–H5": 1.02}, "bader_charge_e": -0.41, "bader_charges_e": {"Hf1": 1.29, "I2": -0.66, "N3": -1.32, "H4": -0.09, "H5": 0.37}, "work_function_eV": {"clean": 2.87, "with_it": 3.17}, "d_band_centre_of_the_bonded_atoms_when_clean_eV": 1.44, "largest_move_of_a_slab_atom_Å": 0.16, "wavenumbers_cm-1": "1312i 30 57 74 76 136 175 192 324 516 620 679 847 1566 3439", "structure_Å": "Hf1 0.00 0.00 2.08; I2 -2.44 1.11 3.03; N3 1.88 -0.65 2.23; H4 1.80 0.73 2.02; H5 2.68 -0.77 2.86; Hf(s) -2.12 1.04 -0.06; Hf(s) -1.06 -2.08 -0.06; Hf(s) 2.07 -1.06 -0.01; Hf(s) 1.01 2.08 -0.03; N(s) -0.01 0.00 -0.01"}}, "run_times": ["a search for a fragment's poses with the learned potential PET-MAD (85 atoms): 353 s on 16 vCPUs (AMD EPYC).", "a search for a step's saddles with the learned potential PET-MAD (85 atoms): 399 s on 16 vCPUs (AMD EPYC).", "rev-vdW-DF2 search for a saddle and its ends in our DFT code, with the learned potential PET-MAD choosing the steps (85 atoms): 769 s on 16 vCPUs (Intel Xeon).", "rev-vdW-DF2 relaxation of a slab in our DFT code (80 atoms): 41 s on 16 vCPUs (AMD EPYC).", "rev-vdW-DF2 single point on a slab in our DFT code, with a search for lower electronic states, 3 runs (80 to 85 atoms): 29 to 605 s each on 16 vCPUs (AMD EPYC).", "r²SCAN+rVV10 single point on a slab in our DFT code, with a search for lower electronic states, 2 runs (80 to 85 atoms): 335 to 399 s each on 16 vCPUs (AMD EPYC, Intel Xeon).", "optB88-vdW single point on a slab in our DFT code, with a search for lower electronic states, 2 runs (80 to 85 atoms): 164 to 185 s each on 16 vCPUs (Intel Xeon).", "RPBE single point on a slab in our DFT code, with a search for lower electronic states, 2 runs (80 to 85 atoms): 51 to 104 s each on 16 vCPUs (AMD EPYC, Intel Xeon).", "searches for saddles and their ends with a learned potential, and not DFT (85 atoms): 13 s on one shared H100.", "rev-vdW-DF2 force constants of an adsorbate by finite differences in our DFT code (85 atoms): 619 s on 16 vCPUs (AMD EPYC)."]}